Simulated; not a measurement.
{"material": "amorphous SiO₂/largely crystalline HfO₂ with an oxide layer of 75% W and 25% Na", "family": "dipole layers between amorphous silica and largely crystalline hafnia", "design": {"dopant": "W", "codopant": "Na", "share": 25}, "added_cations_1e14_per_cm2": {"Na": 1.81, "W": 5.44}, "method": "Learned potentials made this structure. NEP89 quenched the two films, and PET-MAD relaxed them, and then, with every mass set to 25 u, melted the middle of the stack at 5000 K, held it at 3200 K for 4.5 ps, cooled it to 1400 K in 9 ps and then to 100 K, and relaxed it. r²SCAN at 500 eV (PAW, Γ point, dipole correction) then relaxed it for up to 12 steps, towards 0.12 eV/Å. Atoms tagged 0 stayed where the potentials put them, and those tagged 2 moved as one body. The undoped stacks' and crystalline oxides' values were calculated beforehand in the DFT code, with the same PAW files. A threshold shift is the vacuum step of a blank, which is the same stack with a layer of HfO₂, less this stack's.", "check_against_measurements": "This method missed its check: for six elements, differences between mean shifts were 0.32 V off, where 0.25 was allowed and predicting no change gives 0.44. That supports a large change's direction, and not its size. The other quantities are unchecked. No measured shift was compared for Na. No measured shift was compared for W.", "limits": "There is no silicon channel, gate metal or fixed charge, and the layer was put at the interface by hand. The potentials have no explicit long-range electrostatics. PET-MAD's energies favour large dipoles more than r²SCAN's do, so it probably exaggerates differences between layers. The slab's free faces can set its gap. The melt's height is fixed by an assumed volume for each oxide, which the added thickness mostly repeats.", "note": "This is one small glass. Its step scatters from glass to glass by 0.6 to 1.2 V, depending on the layer, so only the mean of many is a prediction. A state's shares are as the DFT code divides it among the atoms, and another division would give other shares.", "zero_of_the_shifts": "The blank only adds HfO₂ to HfO₂, which should shift nothing, yet its vacuum step lies 0.26 ± 0.05 V from that of the stack with no layer, for an unknown cause. So the zero of these shifts is unsure by about that much, and those from the blank were mostly more negative than the measured ones.", "threshold_shift_of_all_cells_V": {"mean": -0.614, "standard_error": 0.08, "cells": 126, "mean_from_the_stack_with_no_layer": -0.355}, "r2SCAN": {"vacuum_step_hafnia_less_silica_eV": -0.633, "slab_gap_eV": 3.091, "highest_filled_state_shares": {"O": 0.95, "Si": 0.0, "Hf": 0.05, "W": 0.0, "Na": 0.0}, "lowest_empty_state_shares": {"O": 0.38, "Si": 0.0, "Hf": 0.05, "W": 0.56, "Na": 0.0}, "threshold_shift_V": -0.335, "largest_force_left_eV_per_angstrom": 0.082, "dopants": {"Na": {"effective_coordination_number": 4.14, "oxygen_bond_angstrom": 2.347, "share_of_its_oxygens_on_Si": 0.3, "share_of_its_oxygens_on_Hf": 0.1}, "W": {"effective_coordination_number": 4.57, "oxygen_bond_angstrom": 1.832, "share_of_its_oxygens_on_Si": 0.0, "share_of_its_oxygens_on_Hf": 0.62}}, "Si_O_Si_bridges": 48, "oxygens_on_one_Si": 0, "O_O_bonds": 0}, "structure_from_the_learned_potentials": {"cell_angstrom": [10.5, 10.5, 30.0], "elements": "O O O Si O O Si O O Si Si Si O O Si Si O Si O Si O Si Si Si O O Si O Si O O O Si Si O O Si O O Si O O Si O O O O O O O O O O Si O Si Si O O Si O O O O O O O O Si O O O O Hf Hf O O O O O O O O Hf Hf O O Hf O O O Hf O O O O Hf Hf O O O O Hf O Hf O O O Hf O Hf Hf O O O O O Hf Hf Hf O O O Hf Hf O O Hf O Hf O O O Hf O Hf O O O O Hf O Hf O O O O W O W W O W O O O O O O O O O O Na O O O O Na W W", "tags": "011011110011110001000010000011011101011110111101000011001110011110001010212112212221211212111111112222111222212212111221122122111222221121122211111111111111111111111111111", "positions_angstrom": [[9.99, 1.163, 5.272], [6.52, 1.433, 10.513], [4.172, 8.656, 12.746], [6.334, 0.602, 7.061], [10.076, 8.286, 9.243], [7.77, 5.283, 12.3], [8.265, 3.862, 11.742], [0.418, 9.338, 11.343], [8.33, 4.993, 7.764], [7.31, 4.896, 9.028], [0.045, 1.688, 9.152], [4.153, 8.536, 9.645], [8.272, 9.788, 10.633], [0.748, 2.687, 10.205], [10.016, 8.405, 7.652], [2.273, 7.023, 6.882], [2.165, 5.665, 5.984], [7.552, 6.636, 11.447], [5.89, 4.426, 8.348], [10.462, 2.546, 6.061], [2.137, 4.033, 8.053], [7.879, 7.685, 5.838], [3.691, 4.384, 11.723], [8.198, 4.75, 6.147], [9.816, 9.944, 7.151], [5.176, 10.099, 6.509], [4.969, 8.501, 6.731], [7.59, 0.715, 6.043], [5.959, 2.051, 11.907], [7.181, 6.276, 9.885], [8.616, 7.689, 7.276], [4.873, 3.271, 11.852], [0.804, 3.929, 11.213], [9.536, 8.752, 10.696], [2.608, 6.528, 8.407], [7.917, 3.853, 10.141], [9.007, 10.452, 5.826], [2.16, 3.909, 12.173], [3.572, 4.689, 10.14], [7.674, 0.55, 9.795], [2.712, 0.105, 11.603], [3.49, 7.952, 6.287], [4.698, 7.236, 12.096], [8.924, 7.498, 11.51], [9.0, 1.444, 9.555], [5.168, 0.782, 12.605], [8.546, 9.016, 5.075], [9.887, 3.827, 12.028], [6.987, 0.029, 8.426], [0.841, 7.789, 6.931], [8.214, 6.169, 5.304], [1.482, 3.083, 5.7], [4.216, 7.215, 10.558], [4.246, 10.101, 11.942], [6.249, 7.796, 5.993], [5.566, 3.624, 6.949], [2.329, 5.153, 9.213], [6.304, 7.364, 12.15], [0.995, 0.398, 9.355], [2.477, 4.132, 6.468], [10.492, 2.224, 7.643], [7.398, 2.673, 12.51], [4.896, 9.725, 10.485], [2.588, 8.983, 9.552], [4.076, 5.766, 12.589], [5.664, 2.043, 7.261], [4.088, 3.887, 6.321], [4.992, 8.235, 8.32], [1.677, 9.966, 10.491], [6.736, 4.058, 5.9], [1.029, 5.225, 10.221], [9.41, 3.754, 5.717], [3.584, 0.401, 22.912], [9.248, 0.522, 20.867], [2.172, 5.658, 23.396], [10.067, 2.507, 20.927], [2.542, 9.086, 21.058], [8.793, 2.159, 24.876], [8.795, 9.155, 24.877], [2.296, 5.64, 21.356], [1.057, 0.408, 23.111], [6.308, 3.909, 23.112], [0.735, 9.159, 24.923], [8.484, 3.854, 20.729], [10.088, 0.407, 24.504], [10.313, 9.756, 14.47], [2.213, 0.228, 19.065], [2.173, 9.158, 23.397], [5.412, 7.607, 20.601], [8.794, 5.659, 24.879], [10.033, 7.296, 16.008], [1.168, 3.962, 20.706], [7.658, 7.802, 16.483], [8.931, 4.841, 18.918], [10.215, 7.45, 18.899], [5.873, 2.675, 17.436], [3.452, 7.187, 20.761], [6.135, 1.956, 19.376], [8.836, 7.402, 22.919], [3.543, 9.156, 24.87], [8.836, 0.403, 22.92], [0.734, 2.159, 24.924], [1.012, 9.014, 19.406], [6.491, 3.898, 19.992], [8.837, 6.554, 17.536], [6.309, 0.41, 23.111], [3.583, 3.905, 22.913], [1.055, 3.908, 23.109], [4.836, 7.408, 24.498], [4.534, 2.984, 14.962], [7.424, 9.159, 23.404], [2.171, 2.159, 23.396], [7.834, 9.395, 21.137], [5.982, 2.158, 24.925], [7.609, 5.753, 21.279], [7.594, 1.878, 21.141], [10.163, 0.18, 19.101], [4.836, 0.407, 24.497], [10.088, 3.907, 24.503], [0.994, 1.093, 17.641], [2.206, 2.249, 21.295], [1.058, 7.407, 23.11], [6.309, 7.409, 23.113], [6.243, 5.846, 19.584], [4.836, 3.908, 24.497], [5.983, 5.658, 24.925], [6.852, 0.196, 18.365], [6.409, 9.124, 19.715], [5.655, 8.58, 17.907], [7.423, 2.159, 23.403], [3.541, 2.156, 24.867], [3.543, 5.659, 24.868], [0.736, 5.657, 24.923], [10.088, 7.407, 24.502], [4.655, 0.616, 16.57], [9.238, 7.189, 20.776], [3.585, 7.404, 22.912], [5.311, 0.133, 20.457], [10.333, 8.986, 21.034], [8.833, 3.906, 22.92], [7.424, 5.659, 23.405], [5.983, 9.16, 24.924], [3.384, 0.735, 20.606], [7.32, 0.309, 15.668], [5.531, 8.747, 15.423], [7.758, 7.389, 19.322], [9.15, 4.687, 16.488], [6.083, 10.073, 16.633], [6.664, 5.815, 17.6], [2.796, 5.851, 17.902], [4.243, 2.641, 16.613], [8.226, 2.454, 18.689], [0.622, 8.614, 15.501], [3.657, 4.269, 17.195], [4.172, 6.724, 16.817], [4.272, 5.762, 19.425], [4.177, 2.129, 19.413], [5.934, 6.081, 14.839], [1.046, 9.56, 17.067], [2.454, 7.51, 18.946], [9.883, 1.932, 16.511], [1.982, 7.961, 14.638], [2.49, 1.906, 16.693], [8.994, 1.075, 14.497], [10.15, 5.316, 21.04], [0.472, 2.962, 18.539], [1.843, 4.824, 19.037], [1.642, 5.995, 16.627], [3.155, 5.96, 14.762], [9.4, 3.317, 17.647], [5.928, 7.053, 16.253]]}, "structure_after_r2SCAN": {"cell_angstrom": [10.5, 10.5, 30.0], "elements": "O O O Si O O Si O O Si Si Si O O Si Si O Si O Si O Si Si Si O O Si O Si O O O Si Si O O Si O O Si O O Si O O O O O O O O O O Si O Si Si O O Si O O O O O O O O Si O O O O Hf Hf O O O O O O O O Hf Hf O O Hf O O O Hf O O O O Hf Hf O O O O Hf O Hf O O O Hf O Hf Hf O O O O O Hf Hf Hf O O O Hf Hf O O Hf O Hf O O O Hf O Hf O O O O Hf O Hf O O O O W O W W O W O O O O O O O O O O Na O O O O Na W W", "tags": "011011110011110001000010000011011101011110111101000011001110011110001010212112212221211212111111112222111222212212111221122122111222221121122211111111111111111111111111111", "positions_angstrom": [[9.99, 1.163, 5.272], [6.538, 1.413, 10.521], [4.114, 8.632, 12.737], [6.334, 0.602, 7.061], [10.081, 8.267, 9.238], [7.78, 5.269, 12.293], [8.252, 3.85, 11.713], [0.422, 9.324, 11.336], [8.33, 4.993, 7.764], [7.31, 4.896, 9.028], [0.059, 1.66, 9.145], [4.182, 8.511, 9.673], [8.269, 9.75, 10.612], [0.764, 2.658, 10.188], [10.016, 8.405, 7.652], [2.273, 7.023, 6.882], [2.165, 5.665, 5.984], [7.566, 6.635, 11.456], [5.89, 4.426, 8.348], [10.462, 2.546, 6.061], [2.137, 4.033, 8.053], [7.879, 7.685, 5.838], [3.665, 4.378, 11.749], [8.198, 4.75, 6.147], [9.816, 9.944, 7.151], [5.176, 10.099, 6.509], [4.969, 8.501, 6.731], [7.59, 0.715, 6.043], [5.934, 2.038, 11.89], [7.2, 6.269, 9.893], [8.616, 7.689, 7.276], [4.851, 3.252, 11.836], [0.797, 3.901, 11.194], [9.544, 8.735, 10.693], [2.608, 6.528, 8.407], [7.897, 3.83, 10.122], [9.007, 10.452, 5.826], [2.133, 3.886, 12.159], [3.552, 4.686, 10.156], [7.685, 0.527, 9.797], [2.708, 0.112, 11.592], [3.49, 7.952, 6.287], [4.724, 7.207, 12.142], [8.948, 7.478, 11.516], [9.016, 1.414, 9.554], [5.154, 0.776, 12.605], [8.546, 9.016, 5.075], [9.868, 3.794, 11.988], [6.987, 0.029, 8.426], [0.841, 7.789, 6.931], [8.214, 6.169, 5.304], [1.482, 3.083, 5.7], [4.3, 7.194, 10.574], [4.227, 10.091, 11.953], [6.249, 7.796, 5.993], [5.566, 3.624, 6.949], [2.326, 5.15, 9.217], [6.333, 7.364, 12.176], [1.014, 0.368, 9.333], [2.477, 4.132, 6.468], [10.492, 2.224, 7.643], [7.36, 2.692, 12.507], [4.903, 9.715, 10.509], [2.608, 8.94, 9.591], [4.066, 5.752, 12.578], [5.664, 2.043, 7.261], [4.088, 3.887, 6.321], [4.992, 8.235, 8.32], [1.686, 9.947, 10.49], [6.736, 4.058, 5.9], [1.006, 5.203, 10.2], [9.41, 3.754, 5.717], [2.945, 1.379, 22.906], [8.599, 1.515, 20.876], [1.533, 6.636, 23.391], [9.396, 3.486, 20.929], [1.887, 10.057, 21.061], [8.153, 3.138, 24.871], [8.155, 10.133, 24.872], [1.638, 6.618, 21.342], [0.418, 1.387, 23.106], [5.669, 4.888, 23.106], [0.096, 10.137, 24.918], [7.818, 4.838, 20.74], [9.449, 1.386, 24.498], [9.601, 10.653, 14.428], [1.55, 1.192, 19.07], [1.534, 10.136, 23.391], [4.753, 8.592, 20.571], [8.154, 6.638, 24.873], [9.445, 8.24, 16.03], [0.516, 4.943, 20.702], [7.034, 8.67, 16.37], [8.264, 5.798, 18.91], [9.56, 8.408, 18.896], [5.181, 3.597, 17.42], [2.8, 8.163, 20.753], [5.456, 2.938, 19.366], [8.197, 8.381, 22.914], [2.904, 10.134, 24.864], [8.197, 1.382, 22.915], [0.095, 3.137, 24.919], [0.355, 9.969, 19.416], [5.831, 4.873, 19.977], [8.195, 7.504, 17.524], [5.67, 1.389, 23.106], [2.944, 4.883, 22.908], [0.416, 4.886, 23.103], [4.197, 8.386, 24.493], [3.836, 3.863, 14.938], [6.785, 10.137, 23.399], [1.532, 3.137, 23.39], [7.184, 10.361, 21.126], [5.343, 3.136, 24.919], [6.943, 6.736, 21.264], [6.932, 2.848, 21.123], [9.505, 1.136, 19.119], [4.196, 1.385, 24.491], [9.449, 4.886, 24.497], [0.328, 2.062, 17.667], [1.544, 3.22, 21.284], [0.418, 8.386, 23.105], [5.67, 8.388, 23.108], [5.578, 6.813, 19.554], [4.197, 4.886, 24.492], [5.344, 6.636, 24.92], [6.168, 1.162, 18.339], [5.773, 10.089, 19.708], [5.08, 9.513, 17.865], [6.784, 3.137, 23.398], [2.902, 3.134, 24.861], [2.904, 6.638, 24.863], [0.097, 6.635, 24.918], [9.449, 8.385, 24.497], [3.915, 1.543, 16.596], [8.576, 8.159, 20.772], [2.946, 8.382, 22.906], [4.645, 1.087, 20.43], [9.691, 9.935, 21.043], [8.194, 4.885, 22.915], [6.784, 6.637, 23.4], [5.343, 10.138, 24.919], [2.723, 1.701, 20.607], [6.598, 1.26, 15.64], [4.839, 9.703, 15.422], [7.111, 8.353, 19.297], [8.524, 5.652, 16.482], [5.378, 11.051, 16.639], [6.003, 6.771, 17.574], [2.149, 6.816, 17.889], [3.546, 3.593, 16.599], [7.539, 3.408, 18.649], [-0.023, 9.591, 15.491], [3.009, 5.236, 17.186], [3.553, 7.707, 16.849], [3.607, 6.72, 19.428], [3.504, 3.114, 19.428], [5.18, 7.057, 14.773], [0.36, 10.562, 17.039], [1.806, 8.483, 18.934], [9.227, 2.886, 16.52], [1.378, 9.034, 14.628], [1.798, 2.887, 16.696], [8.363, 1.98, 14.568], [9.483, 6.284, 21.031], [-0.204, 3.92, 18.564], [1.139, 5.835, 19.014], [1.062, 6.976, 16.56], [2.61, 7.145, 14.682], [8.738, 4.276, 17.644], [5.281, 8.013, 16.215]]}, "run_times": ["melt and quench of 2 cells with the learned potential PET-MAD, 64 runs (171 atoms): 2,325 to 6,696 s each on 4 vCPUs (AMD EPYC, Intel Xeon).", "r²SCAN relaxation, 127 runs (171 atoms): 141 to 1,203 s each on 16 vCPUs (AMD EPYC, Intel Xeon).", "HSE06 single point, 4 runs (171 atoms): 728 to 1,085 s each on 16 vCPUs (AMD EPYC, Intel Xeon)."]}